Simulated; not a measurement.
{"formula": "ZnGeO3", "space_group": "Amm2", "property": "elastic stiffness", "method": {"name": "r²SCAN, from the stresses under strains of about 1% with the atoms relaxed, at 0 K", "program": "dft", "known_error": "In our tests of r²SCAN on semiconductors and insulators without moments, the bulk modulus was typically 6% from the measured one (167 crystals), and the shear modulus 4%, mostly too high (57)."}, "notes": ["The constants are the independent ones, in Voigt's notation, with x along a and y in the plane of a and b.", "The first three moduli are a polycrystal's, as Hill's means of Reuss's and Voigt's bounds, and they give the sound speeds and the Debye temperature. The hydrostatic bulk modulus is a single crystal's, in the limit of zero pressure. The minimum conductivity is Cahill's estimate of what vibrations alone would carry in the same solid fully disordered, at high temperature, and isn't the crystal's.", "An elastically stable crystal can still have unstable vibrations.", "The remaining notes are on the crystal's structure and ground state.", "The gap of an oxide of Zn, Cd, In or tetravalent Sn in r²SCAN is often half the real one."], "caution": "Some of these results are doubtful; see the notes after them.", "values": {"bulk_modulus_GPa": 102, "shear_modulus_GPa": 39.3, "young_modulus_GPa": 105, "poisson_ratio": 0.33, "elastically_stable": true, "elastic_constants_GPa": {"C11": 280, "C12": 74.0, "C13": 66.6, "C22": 258, "C23": 65.2, "C33": 93.5, "C44": 17.5, "C55": 39.7, "C66": 31.9}, "density_g_per_cm3": 4.35, "hydrostatic_bulk_modulus_GPa": 87.8, "bulk_modulus_bounds_GPa": [87.8, 116], "shear_modulus_bounds_GPa": [32.5, 46.2], "universal_anisotropy_index": 2.4, "bulk_over_shear_modulus": 2.59, "young_moduli_along_x_y_z_GPa": [229, 209, 68.1], "linear_compressibilities_along_x_y_z_per_TPa": [1.09, 1.28, 9.03], "longitudinal_sound_speed_km_per_s": 5.95, "transverse_sound_speed_km_per_s": 3.01, "mean_sound_speed_km_per_s": 3.37, "debye_temperature_K": 415, "minimum_lattice_thermal_conductivity_W_per_m_K": 1.1}, "structure": {"cell": {"a": 3.005, "b": 5.567, "c": 8.483}, "sites": [["Zn", "2a", 0, 0, 0], ["Ge", "2b", 0.5, 0, 0.3674], ["O", "2a", 0, 0, 0.2485], ["O", "4e", 0.5, 0.2358, 0.9731]], "relaxed_in": "r²SCAN", "starting_structure": "a calculated one from the Alexandria database"}, "ground_state": {"method": "r²SCAN", "program": "dft", "energy_above_hull_meV_per_atom": 87, "magnetic_order": "none"}, "notes_on_the_results": {"notes": ["The crystal is so anisotropic that its polycrystal's shear modulus, and what follows from that, is only a rough guide.", "The remaining notes are on the crystal's structure and ground state.", "Another structure of this formula, one from the Materials Project in space group R-3, lies 71 meV per atom below the crystal."]}, "run_times": {"this_property": ["r²SCAN relaxation in a fixed cell for the elastic constants, 7 runs (5 atoms, 240 k-points): from 8 s (1 step) to 23 s (7 steps) on 4 vCPUs (AMD EPYC), summing to 1.9 min."]}}